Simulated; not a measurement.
{"formula": "RbNa2Ge2Br7", "space_group": "Imm2", "property": "spin–orbit splittings at the band edges", "method": {"name": "r²SCAN with spin–orbit coupling", "program": "dft", "known_error": "In our tests on 11 semiconductors with no atom heavier than tellurium, r²SCAN's split-off energies were typically 5% under the measured ones (in Carrier and Wei, arXiv:cond-mat/0403409), while its gaps are usually too narrow, and its spin splittings have had only one test against measurement (Sakano et al., arXiv:1205.3005)."}, "notes": ["The bands, and so the gap, were made self-consistent with spin–orbit coupling, with no atom moved.", "Coordinates of k are in the reciprocal axes of the conventional cell.", "The remaining notes are on the crystal's structure and ground state.", "The gap of a halide in r²SCAN+rVV10 is typically 25 to 35% too narrow, by our tests."], "values": {"r²SCAN_gap_without_the_coupling_eV": 1.51, "r²SCAN_gap_with_the_coupling_eV": 1.48, "valence_top_at": "zone-boundary point k = (0.5, 0.5, 0.5)", "conduction_bottom_at": "zone-boundary point k = (0.5, 0.5, 0.5)", "valence_spin_splitting_meV": 4, "conduction_spin_splitting_meV": 14}, "structure": {"cell": {"a": 5.624, "b": 22.274, "c": 5.771}, "sites": [["Rb", "2a", 0, 0, 0], ["Na", "4d", 0, 0.2506, 0.5044], ["Ge", "4d", 0, 0.3802, 1.0165], ["Br", "2b", 0, 0.5, 0.9551], ["Br", "4d", 0, 0.1171, 0.4881], ["Br", "4d", 0, 0.2522, 1.005], ["Br", "4d", 0, 0.386, 0.4511]], "relaxed_in": "r²SCAN+rVV10", "starting_structure": "a calculated one from the Alexandria database"}, "ground_state": {"method": "r²SCAN+rVV10", "program": "dft", "energy_above_hull_meV_per_atom": 24, "magnetic_order": "none"}, "notes_on_the_results": {"notes": ["Without the coupling, neither edge is a threefold level that lies clear of the other bands, so no split-off energy is given.", "Spins at the valence edge: the band's two branches lie 4.2 meV apart. The edge is a valley away from the k-points at which time reversal makes them meet, so it has no linear coefficient. Of such points the band comes nearest to the edge at the zone-boundary point k = (0.5, 0, 0.5), 1.2 meV lower, near which its branches part by 2αk, with α of 0.30 eV Å roughly along [1 0 0] and next to nothing across it.", "Spins at the conduction edge: the band's two branches lie 14 meV apart, with their spins along [0 0 1]. The edge is a valley away from the k-points at which time reversal makes them meet, so it has no linear coefficient. Of such points the band comes nearest to the edge at the zone-boundary point k = (0.5, 0, 0.5), 7.9 meV higher, near which its branches part by 2αk, with α of 0.13 eV Å roughly along [1 0 0], 0.08 along [0 1 0], and next to nothing at right angles to both."]}, "run_times": {"this_property": ["r²SCAN single point, 2 runs (12 atoms): 5 s (25 k-points) and 11 s (147 k-points) on 4 vCPUs (AMD EPYC).", "r²SCAN single point with band energies (12 atoms, 25 k-points, bands at 53 k-points): 13 s on 16 vCPUs (AMD EPYC).", "r²SCAN single point with band energies (12 atoms, 25 k-points, bands at 11 k-points): 8 s on 4 vCPUs (AMD EPYC).", "r²SCAN+SOC single point with band energies (12 atoms, 25 k-points, with a search for the band edges over many further k-points): 52 s on 16 vCPUs (Intel Xeon).", "Together these used 19 vCPU-minutes."]}}